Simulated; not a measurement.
{"formula": "Pd4Ag2Au3", "space_group": "C2/m", "property": "electric field gradients and quadrupole couplings", "method": {"name": "r²SCAN", "program": "our DFT code", "known_error": "These runs use's own PAW data, which differ from the ground state's."}, "notes": ["The gradients are for atoms at rest. Vzz is the tensor's principal value of largest size. A coupling is the size of eQVzz/h, for the isotope's tabulated quadrupole moment Q (Stone, IAEA, INDC(NDS)-0833, 2021). A site's number counts its element's sites in the structure's order.", "Spin–orbit coupling is left out, which can move the gradients at and beside Au. In our tests it moved some heavy elements' by next to nothing, and Bi's in Bi₂Se₃ by over half."], "caution": "Some of these results are doubtful; see the notes after them.", "values": {"sites": {"Pd1": {"Vzz_1e21_V_per_m2": 0.39, "asymmetry": 0.29, "isotope": "105Pd", "quadrupole_coupling_size_MHz": 6.24, "highest_NQR_line_MHz": 1.84}, "Pd2": {"Vzz_1e21_V_per_m2": 0.61, "asymmetry": 0.78, "isotope": "105Pd", "quadrupole_coupling_size_MHz": 9.79, "highest_NQR_line_MHz": 2.68}, "Ag": {"Vzz_1e21_V_per_m2": -1.32, "asymmetry": 0.37}, "Au1": {"Vzz_1e21_V_per_m2": -3.89, "asymmetry": 0.84, "Vzz_axis": "at 46° to its shortest bond (to Pd)", "isotope": "197Au", "quadrupole_coupling_size_MHz": 51.4, "highest_NQR_line_MHz": 28.6}, "Au2": {"Vzz_1e21_V_per_m2": 2.91, "asymmetry": 0.61, "Vzz_axis": "at 58° to its shortest bond (to Pd)", "isotope": "197Au", "quadrupole_coupling_size_MHz": 38.5, "highest_NQR_line_MHz": 20.4}}}, "structure": {"cell": {"a": 12.134, "b": 4.004, "c": 6.351, "beta": 108.79}, "sites": [["Pd", "4i", 0.2222, 0, 0.337], ["Pd", "4i", 0.4432, 0, 0.6652], ["Ag", "4i", 0.3336, 0, 0.999], ["Au", "2a", 0, 0, 0], ["Au", "4i", 0.1123, 0, 0.662]], "relaxed_in": "r²SCAN", "starting_structure": "a calculated one from the Open Quantum Materials Database"}, "ground_state": {"method": "r²SCAN", "program": "our DFT code", "energy_above_hull_meV_per_atom": 4, "magnetic_order": "none"}, "notes_on_the_results": {"notes": ["By Löwdin's projections in our DFT code, Au1's d orbitals hold 9.76 electrons, and dxy + dx²−y² − (dxz + dyz)/2 − dz² is +0.01, with z along the axis of Vzz; Au2's d orbitals hold 9.75 electrons, and dxy + dx²−y² − (dxz + dyz)/2 − dz² is 0.00, with z along the axis of Vzz. These counts move charge from anions to cations, so they compare only between sites with like neighbours, and to about 0.03 electron. A positive imbalance makes Vzz more positive, but uneven p orbitals, which aren't counted, often outweigh it.", "The gradient at Pd1 and Pd2 is what is left of large parts that cancel. In our repeats of gradients over 0.3 × 10²¹ V/m² that passed our other checks, our DFT code's and VASP's sizes differed by over a quarter at 3 of 36 sites of Pd.", "The gradient at Au1 and Au2 is less sure than the known error says. Those of linear gold(I) were 11 to 38% too small, and those of square-planar gold(III) up to 1.9 mm/s off, most of all where the measured one is near zero.", "At Pd1, Pd2 and Ag, a coarser mesh of k-points may change the gradient by up to a quarter, or by 0.04 × 10²¹ V/m² where it is small.", "Where the asymmetry is near 1, Vzz's sign and axis say little."]}, "run_times": {"this_property": ["Our DFT code, r²SCAN single point with electric field gradients (9 atoms, 2,640 k-points): 75 s on 16 vCPUs (Intel Xeon).", "Our DFT code, r²SCAN single point with electric field gradients on a coarser k-mesh as a check (9 atoms, 1,470 k-points): 27 s on 16 vCPUs (Intel Xeon).", "Our DFT code, r²SCAN single point (9 atoms, 640 k-points): 27 s on 16 vCPUs (Intel Xeon).", "Together these used 34 vCPU-minutes."]}}